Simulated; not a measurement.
{"formula": "CsSb(SO4)2", "space_group": "P2_12_12_1", "property": "spin–orbit splittings at the band edges", "method": {"name": "r²SCAN with spin–orbit coupling", "program": "dft", "known_error": "In our tests on 11 semiconductors with no atom heavier than tellurium, r²SCAN's split-off energies were typically 5% under the measured ones (in Carrier and Wei, arXiv:cond-mat/0403409), while its gaps are usually too narrow, and its spin splittings have had only one test against measurement (Sakano et al., arXiv:1205.3005)."}, "notes": ["The bands, and so the gap, were made self-consistent with spin–orbit coupling, with no atom moved.", "Coordinates of k are in the reciprocal axes of the conventional cell.", "The remaining notes are on the crystal's structure and ground state.", "The gap in r²SCAN is typically 20 to 30% too narrow, by our tests."], "structure": {"cell": {"a": 5.26, "b": 9.715, "c": 14.987}, "sites": [["Cs", "4a", 0.237, 0.1625, 0.2607], ["Sb", "4a", 0.2092, 0.5098, 0.4805], ["S", "4a", 0.2299, 0.1733, 0.903], ["S", "4a", 0.2367, 0.1548, 0.5851], ["O", "4a", 0.0072, 0.0716, 0.6114], ["O", "4a", 0.0074, 0.8707, 0.3931], ["O", "4a", 0.0319, 0.9316, 0.1175], ["O", "4a", 0.0601, 0.1179, 0.8362], ["O", "4a", 0.1368, 0.1425, 0.9954], ["O", "4a", 0.2184, 0.3318, 0.8932], ["O", "4a", 0.2402, 0.2823, 0.6347], ["O", "4a", 0.2444, 0.8319, 0.9887]], "relaxed_in": "r²SCAN", "starting_structure": "a calculated one from the Materials Project"}, "values": {"r²SCAN_gap_without_the_coupling_eV": 4.75, "r²SCAN_gap_with_the_coupling_eV": 4.65, "valence_top_at": "near k = (0.17, 0, 0)", "conduction_bottom_at": "Γ", "valence_spin_splitting_meV": 3, "conduction_spin_splitting_meV": 0, "conduction_spin_splitting_coefficient_α_eV_Å": "under 0.05"}, "ground_state": {"method": "r²SCAN", "program": "dft", "energy_above_hull_meV_per_atom": 0, "magnetic_order": "none"}, "notes_on_the_results": {"notes": ["Without the coupling, neither edge is a threefold level that lies clear of the other bands, so no split-off energy is given.", "Spins at the valence edge: the band's two branches lie 2.6 meV apart. The edge lies 0.199 Å⁻¹ from Γ, where time reversal makes them meet, and 13 meV higher than the band there. That is more than the splitting, so the edge has been moved by something else, and no linear coefficient describes it.", "Spins at the conduction edge: the band's two branches lie within 1 meV of each other. Near Γ they have no splitting that is linear in k, or one with a coefficient under 0.05 eV Å. The fit gives about 0.045, which is too small to be resolved here."]}, "run_times": {"this_property": ["r²SCAN+SOC single point with band energies (48 atoms, 16 k-points, with a search for the band edges over many further k-points): 5.2 min on 16 vCPUs (AMD EPYC)."]}}